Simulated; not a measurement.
{"formula": "CaCu2In5", "space_group": "Immm", "property": "orbital make-up of the electronic states", "method": {"name": "r²SCAN, with Löwdin's projections of the states", "program": "our DFT code", "known_error": "In our tests on 61 crystals, our DFT code and VASP agreed within 0.05 eV on a centre and 1 point on a share nine times in ten, but another choice of orbitals often changes a share by 10 to 60% of itself, and typically moves a centre by 0.1 eV, or by 0.3 for an early metal's d and 0.7 for a metal's p."}, "notes": ["Our DFT code projects the states on free atoms' orbitals, made orthogonal by Löwdin's method, and our own script averages over energy, so counts and shares are approximate.", "A shell's centre is the mean energy of the middle 80% of its filled states, over all its element's atoms, and its marks are the means around their 10% and 90% points. Its count includes its share of the bonds, so a formally empty shell has one too.", "Energies are from the Fermi level, and states are counted down to −12 eV, or −17 for In 5s and In 5p. A shell may have gaps between its marks, so its centre is a mean and needn't be a level. Weight in a distant band can pull a mark far out, and the centre too.", "Densities of states are of both spins, and are converged to about 5%, except beside narrow peaks and in dips. Those at the Fermi level are averaged over about 0.1 eV, so beside a steep edge they take in its tail.", "The rest of the states lies in shells that aren't named, such as most elements' outer s, or in no orbital, as between the atoms. Most metals' empty p shells aren't projected on, so their neighbours' counts and shares take in part of that weight.", "The empty d shell of Ca is projected on for the shares, and not for the counts.", "The d shell of Ca is wide enough to take in part of the neighbours' states, so its weight at the Fermi level can be too high.", "These states are calculated without spin–orbit coupling, which would split In 5p."], "values": {"filled_shells": {"Cu 3d": {"electrons_per_atom": 9.7, "centre_eV": -3.53, "lower_mark_eV": -4.1, "upper_mark_eV": -2.8}, "In 5s": {"electrons_per_atom": 1.2, "centre_eV": -5.73, "lower_mark_eV": -9.3, "upper_mark_eV": -1.6}, "In 5p": {"electrons_per_atom": 2.3, "centre_eV": -3.47, "lower_mark_eV": -7.8, "upper_mark_eV": -0.8}}, "states_at_the_fermi_level_per_eV_per_atom": 0.25, "mean_states_per_eV_per_atom_in_ranges_from_the_fermi_level": {"−1.5 to 0 eV": 0.34, "−0.3 to 0 eV": 0.27, "0 to 0.3 eV": 0.29, "0 to 1.5 eV": 0.35}, "shares_at_the_fermi_level_percent": {"In 5p": 57, "In 5s": 16, "Ca 3d": 11, "Cu 3d": 6, "the rest": 10}, "states_at_the_fermi_level_per_eV_per_atom_of_its_element": {"Ca 3d": 0.22, "Cu 3d": 0.059, "In 5s": 0.067, "In 5p": 0.23}}, "structure": {"cell": {"a": 4.312, "b": 7.805, "c": 10.598}, "sites": [["Ca", "2a", 0, 0, 0], ["Cu", "4j", 0.5, 0, 0.252], ["In", "2d", 0.5, 0, 0.5], ["In", "8l", 0, 0.1975, 0.3486]], "relaxed_in": "r²SCAN", "starting_structure": "a calculated one from the Open Quantum Materials Database"}, "ground_state": {"method": "r²SCAN", "program": "our DFT code", "energy_above_hull_meV_per_atom": 63, "magnetic_order": "none"}, "notes_on_the_results": {"notes": ["Within 1.5 eV of the Fermi level the density of states, per eV and atom and averaged over about 0.1 eV, is highest (0.52) at +1.20 eV. Within 1.5 eV of the Fermi level it is lowest (0.25) at +0.70 eV."]}, "run_times": {"this_property": ["Our DFT code, r²SCAN single point with density of states, 2 runs (8 atoms, 10×10×10 k-mesh, 17×17×17 k-mesh for the density of states): 49 to 63 s each on 16 vCPUs (AMD EPYC).", "Of these, the runs added for the analysis of the shells (methods run: r²SCAN) used 13 vCPU-minutes.", "Of these, the runs added for the analysis of the Fermi level (methods run: r²SCAN) used 17 vCPU-minutes.", "A calculation may also rest on runs that weren't added for it."]}}